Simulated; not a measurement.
{"formula": "Hf2AuAl2", "space_group": "P4/mbm", "property": "orbital make-up of the electronic states", "method": {"name": "r²SCAN, with Löwdin's projections of the states", "program": "our DFT code", "known_error": "In our tests on 61 crystals, our DFT code and VASP agreed within 0.05 eV on a centre and 1 point on a share nine times in ten, but another choice of orbitals often changes a share by 10 to 60% of itself, and typically moves a centre by 0.1 eV, or by 0.3 for an early metal's d and 0.7 for a metal's p."}, "notes": ["Our DFT code projects the states on free atoms' orbitals, made orthogonal by Löwdin's method, and our own script averages over energy, so counts and shares are approximate.", "A shell's centre is the mean energy of the middle 80% of its filled states, over all its element's atoms, and its marks are the means around their 10% and 90% points. Its count includes its share of the bonds, so a formally empty shell has one too.", "Energies are from the Fermi level, and states are counted down to −12 eV, or −17 for Hf 5d and Al 3p. A shell may have gaps between its marks, so its centre is a mean and needn't be a level. Weight in a distant band can pull a mark far out, and the centre too.", "Densities of states are of both spins, and are converged to about 5%, except beside narrow peaks and in dips. Those at the Fermi level are averaged over about 0.1 eV, so beside a steep edge they take in its tail.", "The rest of the states lies in shells that aren't named, such as most elements' outer s, or in no orbital, as between the atoms. Most metals' empty p shells aren't projected on, so their neighbours' counts and shares take in part of that weight.", "These states are calculated without spin–orbit coupling, which would split Au 5d and Hf 5d."], "values": {"filled_shells": {"Hf 5d": {"electrons_per_atom": 3.1, "centre_eV": -2.18, "lower_mark_eV": -5.9, "upper_mark_eV": -0.5}, "Au 5d": {"electrons_per_atom": 9.5, "centre_eV": -5.77, "lower_mark_eV": -6.8, "upper_mark_eV": -4.3}, "Al 3p": {"electrons_per_atom": 2.4, "centre_eV": -3.42, "lower_mark_eV": -7.3, "upper_mark_eV": -1.1}}, "states_at_the_fermi_level_per_eV_per_atom": 0.24, "mean_states_per_eV_per_atom_in_ranges_from_the_fermi_level": {"−1.5 to 0 eV": 0.51, "−0.3 to 0 eV": 0.36, "0 to 0.3 eV": 0.24, "0 to 1.5 eV": 0.46}, "shares_at_the_fermi_level_percent": {"Hf 5d": 70, "Al 3p": 16, "Au 5d": 5, "the rest": 9}, "states_at_the_fermi_level_per_eV_per_atom_of_its_element": {"Hf 5d": 0.42, "Au 5d": 0.058, "Al 3p": 0.099}}, "structure": {"cell": {"a": 6.527, "c": 4.281}, "sites": [["Hf", "4g", 0.163, 0.663, 0], ["Au", "2b", 0, 0, 0.5], ["Al", "4h", 0.3625, 0.8625, 0.5]], "relaxed_in": "r²SCAN", "starting_structure": "a calculated one from the Alexandria database"}, "ground_state": {"method": "r²SCAN", "program": "our DFT code", "energy_above_hull_meV_per_atom": 14, "magnetic_order": "none"}, "notes_on_the_results": {"notes": ["Within 1.5 eV of the Fermi level the density of states, per eV and atom and averaged over about 0.1 eV, is highest (0.84) at the lower end of that range. Within 1.5 eV of the Fermi level it is lowest (0.24) at +0.05 eV."]}, "run_times": {"this_property": ["Our DFT code, r²SCAN single point with density of states (10 atoms, 288 k-points, 1,500-point k-mesh for the density of states): 17 s on 16 vCPUs (AMD EPYC)."]}}